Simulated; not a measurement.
{"formula": "Ag2CdGeTeSe3", "space_group": "Cm", "property": "lattice thermal conductivity", "of": {"temperature_K": 300}, "method": {"name": "the phonons' Boltzmann equation with three-phonon, four-phonon and isotope scattering, and wave-like tunnelling between branches, on forces from r²SCAN+rVV10", "program": "The DFT code, phono3py 4.13 and FourPhonon 1.3, with our own scripts for the force constants", "known_error": "In our tests near 300 K, some in PBEsol, crystals that were too anharmonic for this method or had imaginary modes came out at 0.3 to 4 times the measured value."}, "notes": ["Te and Se are ordered here on sites with like surroundings, over which a real sample may mix them at random. The conductivity is the ordered model's. Scattering by disorder is left out, so the disordered alloy's may be several times lower, above all where it mixes unlike masses.", "An element's sites are numbered in the order in which the structure lists them.", "Wavevectors q are in the reciprocal axes of the conventional cell.", "The values leave out spin–orbit coupling.", "The remaining notes are on the crystal's structure and ground state.", "r²SCAN+rVV10 puts Cu's and Ag's filled d levels too high, so such a compound's gap is typically 0.6 to 1.1 eV too narrow, and can close."], "caution": "Some of these results are doubtful; see the notes after them.", "structure": {"cell": {"a": 8.529, "b": 8.358, "c": 7.38, "beta": 124.12}, "sites": [["Ag", "4b", 0, 0.2287, 0], ["Cd", "2a", 0.4705, 0, 0.4801], ["Ge", "2a", 0.9653, 0, 0.4816], ["Te", "2a", 0.3313, 0, 0.7476], ["Se", "2a", 0.8499, 0, 0.7087], ["Se", "4b", 0.3644, 0.2721, 0.2451]], "relaxed_in": "r²SCAN+rVV10", "starting_structure": "a calculated one from the Open Quantum Materials Database"}, "values": {"conductivity_W_per_m_K": null}, "ground_state": {"method": "r²SCAN+rVV10", "program": "dft", "energy_above_hull_meV_per_atom": 40, "magnetic_order": "none"}, "notes_on_the_results": {"notes": ["The conductivity isn't settled, since at 300 K the calculated widths of its phonons are on average 13.7% of their frequencies, and we trust this perturbation theory only up to 8%. Without four-phonon scattering, whose calculated rates are unsure once they are so high, the mean width would be 8.6%. The fitted force constants give no imaginary phonon.", "The solution itself came to 0.34 W/(m K), as a mean over directions. That and the figures below may be far off, and count as no values. In our tests, crystals that were too anharmonic mostly came out at 0.4 to 0.9 times their measured conductivities, but CuI at 4 times. The force constants were fitted to the forces in 178 randomly displaced supercells, without the long-range forces of Born charges, for which the crystal's gap in r²SCAN+rVV10 is too narrow.", "By direction, the solution came to 0.36 W/(m K) along a, 0.40 along b and 0.29 along c, and its principal values are 0.27, 0.36 and 0.40. The lowest lies 10° from the normal to a and b.", "The heat capacity is 1.46 MJ/(m³ K). In displacements as large as classical thermal motion's, the cubic forces are 23% of the harmonic ones. The strongest bonds set that figure, which says little of a loosely held atom. Over all the modes, most of which carry little heat, the phonons' widths are on average 13.7% of their frequencies, and would be 8.6% without four-phonon scattering. Four-phonon collisions make 31% of the scattering of those that carry the heat.", "Half of the heat is carried by phonons below 53 cm⁻¹, and nine tenths below 95, in a spectrum that reaches 274 and whose widest gap runs from 188 to 234. Half is carried by free paths of over 2.1 nm, in modes that hold 2.4% of the heat capacity. Half is carried by phonons that are faster than 1.3 km/s, and half by those that live longer than 1.4 ps. These medians follow whichever modes still carry the heat, so more scattering can raise them.", "By frequency, in steps of 20 cm⁻¹ from zero, the shares of the heat are 22, 20, 16, 20, 13, 4, 0 and 1%, with 5% above 160. By branch, counted from the lowest at each wavevector, the first 6 carry 9, 17, 8, 3, 4 and 8%, and the other 18 together 51%.", "These are the 8 modes with the largest shares of the heat on this mesh of 1,458 wavevectors, each with its number of equivalent wavevectors, its frequency, speed and lifetime, and their joint share: branch 2 at q = (1/9, 0, 0), ×2, 8 cm⁻¹, 1.4 km/s, 30 ps, 1.6%; branch 1 at q = (1/9, 1/9, −1/9), ×4, 8 cm⁻¹, 1.6 km/s, 12 ps, 1.3%; branch 1 at q = (0, 1/9, 0), ×2, 4 cm⁻¹, 0.97 km/s, 58 ps, 1.3%; branch 3 at q = (1/9, 0, 0), ×2, 19 cm⁻¹, 3.5 km/s, 3.3 ps, 1.1%; branch 1 at q = (1/9, 0, −1/9), ×2, 6 cm⁻¹, 1.1 km/s, 30 ps, 1.0%; branch 2 at q = (1/9, 2/9, 0), ×4, 16 cm⁻¹, 1.6 km/s, 9.0 ps, 0.9%; branch 2 at q = (0, 1/9, 0), ×2, 8 cm⁻¹, 1.8 km/s, 11 ps, 0.8%; branch 3 at q = (1/9, 0, −1/9), ×2, 17 cm⁻¹, 3.0 km/s, 3.1 ps, 0.8%. The modes nearest Γ also stand for the longer waves that the mesh misses, so their shares, and those of the lowest frequencies, depend on the mesh. The four-phonon rates are sampled at random, so the lifetime and share of a mode that is scattered mostly that way can be far off.", "It would be 34% higher without four-phonon scattering, 1% higher with one isotope of each element, and the same by relaxation times, which treat every collision as resisting the flow. Tunnelling between modes gives 48% of it, or 0.16 W/(m K), which is left out of the shares of the heat above. Our own correction for the longest sound waves, which phono3py's mesh samples poorly, gives 3% of the conductivity. In grains of 100 nm, whose walls scatter every phonon, it is 0.34 W/(m K), or 100% as much. Of the heat in those grains, tunnelling aside, half is carried below 54 cm⁻¹ and nine tenths below 98, and the lowest three branches carry 32%. With the bulk crystal's tunnelling, the conductivity within such a grain is 0.35 W/(m K) along a, 0.39 along b and 0.28 along c. Tunnelling isn't calculated again for the mean values without four-phonon scattering, with one isotope of each element and in grains, but is held at 0.16 W/(m K).", "By the fitted force constants, the lowest optical mode at Γ is 18 cm⁻¹, moving the atoms mostly along b, with 35% of its kinetic energy on Ag, 29% on Cd and 22% on Se (20% on Se2); and the lowest mode of the waves that double the cell, at q = (0, 0, 1/2), is 12 cm⁻¹, with 68% of its kinetic energy on Ag, 18% on Se (12% on Se2) and 14% on Te. Under 40 cm⁻¹ the fit can be off by tens of cm⁻¹, and can hide a weak instability.", "At 300 K its phonons are strongly damped. Heat then also shifts their frequencies, which is left out, and can change the value by a third or more.", "In its harmonic spectrum, by frozen waves, a mode at Γ or on the zone's boundary is too soft, beside the calculation's noise, to be sure of its frequency or that it's real."]}, "run_times": {"this_property": ["Drawing of randomly displaced supercells: 1 s on 4 vCPUs (AMD EPYC).", "r²SCAN+rVV10 single point, 182 runs: from 18 s (32 atoms, 16 k-points) to 1.7 min (40 atoms, 60 k-points) on 16 vCPUs (AMD EPYC), summing to 1.8 h.", "phono3py and FourPhonon, phonon Boltzmann transport with three-phonon scattering and randomly sampled four-phonon processes, after a fit of force constants to given forces (8 atoms, 1,458 three-phonon q-points): 6.0 min on 16 vCPUs (Intel Xeon).", "Together these used 30 vCPU-hours."]}}